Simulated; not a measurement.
{"formula": "CaMg4Ag2", "space_group": "Cmmm", "property": "orbital make-up of the electronic states", "method": {"name": "r²SCAN, with Löwdin's projections of the states", "program": "our DFT code", "known_error": "In our tests on 61 crystals, our DFT code and VASP agreed within 0.05 eV on a centre and 1 point on a share nine times in ten, but another choice of orbitals often changes a share by 10 to 60% of itself, and typically moves a centre by 0.1 eV, or by 0.3 for an early metal's d and 0.7 for a metal's p."}, "notes": ["Our DFT code projects the states on free atoms' orbitals, made orthogonal by Löwdin's method, and our own script averages over energy, so counts and shares are approximate.", "A shell's centre is the mean energy of the middle 80% of its filled states, over all its element's atoms, and its marks are the means around their 10% and 90% points. Its count includes its share of the bonds, so a formally empty shell has one too.", "Energies are from the Fermi level, and states are counted down to −12 eV. A shell may have gaps between its marks, so its centre is a mean and needn't be a level. Weight in a distant band can pull a mark far out, and the centre too.", "Densities of states are of both spins, and are converged to about 5%, except beside narrow peaks and in dips. Those at the Fermi level are averaged over about 0.1 eV, so beside a steep edge they take in its tail.", "The empty d shell of Ca is projected on for the shares, and not for the counts.", "The d shell of Ca is wide enough to take in part of the neighbours' states, so its weight at the Fermi level can be too high."], "caution": "Some of these results are doubtful; see the notes after them.", "values": {"filled_shells": {"Ag 4d": {"electrons_per_atom": 9.9, "centre_eV": -5.22, "lower_mark_eV": -5.8, "upper_mark_eV": -4.7}}, "states_at_the_fermi_level_per_eV_per_atom": 0.44, "mean_states_per_eV_per_atom_in_ranges_from_the_fermi_level": {"−1.5 to 0 eV": 0.38, "−0.3 to 0 eV": 0.43, "0 to 0.3 eV": 0.46, "0 to 1.5 eV": 0.43}, "shares_at_the_fermi_level_percent": {"Ca 3d": 20, "Ag 4d": 2, "the rest": 78}, "states_at_the_fermi_level_per_eV_per_atom_of_its_element": {"Ca 3d": 0.6, "Ag 4d": 0.031}}, "structure": {"cell": {"a": 4.351, "b": 16.89, "c": 4.407}, "sites": [["Ca", "2a", 0, 0, 0], ["Mg", "4i", 0, 0.3205, 0], ["Mg", "4j", 0, 0.1808, 0.5], ["Ag", "4j", 0, 0.4202, 0.5]], "relaxed_in": "r²SCAN", "starting_structure": "a calculated one from the Alexandria database"}, "ground_state": {"method": "r²SCAN", "program": "our DFT code", "energy_above_hull_meV_per_atom": 53, "magnetic_order": "none"}, "notes_on_the_results": {"notes": ["Within 1.5 eV of the Fermi level the density of states, per eV and atom and averaged over about 0.1 eV, is highest (0.47) at +0.20 eV. Within 1.5 eV of the Fermi level it is lowest (0.31) at the lower end of that range.", "The rest of the states lies in shells that aren't named, such as most elements' outer s, or in no orbital, as between the atoms. At the Fermi level it is so large that the named shells are a poor description. Most metals' empty p shells aren't projected on, so their neighbours' counts and shares take in part of that weight.", "The remaining notes are on the crystal's structure and ground state.", "Another structure of this formula, one from Alexandria in space group P4_2/mnm, lies 42 meV per atom below the crystal."]}, "run_times": {"this_property": ["Our DFT code, r²SCAN single point with density of states, 2 runs (7 atoms, 648 k-points, 3,840-point k-mesh for the density of states): 35 to 36 s each on 16 vCPUs (Intel Xeon).", "Of these, the runs added for the analysis of the shells (methods run: r²SCAN) used 9.3 vCPU-minutes.", "Of these, the runs added for the analysis of the Fermi level (methods run: r²SCAN) used 9.6 vCPU-minutes.", "A calculation may also rest on runs that weren't added for it."]}}